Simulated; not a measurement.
{"formula": "CoPd3", "space_group": "P6_3/mmc", "property": "magnetic ground state among collinear orders", "method": {"name": "r²SCAN", "program": "dft", "known_error": "On metals of V to Ni other than oxides and halides in our tests, it told rightly whether a magnet has a net moment or is an antiferromagnet in 82 of 96, made strong magnets' net moments 14% too large on average, and gave moments to 13 of 22 that have no magnetic order. Its competing phases and elements may have used any of our builds. Put on one zero, their energies agreed within 0.13 meV per atom in nine of ten, but about one magnetic run in fifty ended in another state."}, "notes": ["The moments are spins alone, and a site's is that within a sphere whose radius is about 0.4 of its atom's shortest bond.", "Moments that are too large can reverse the polarisation's sign, as they do in iron.", "r²SCAN puts the magnetic metals Cr, Fe and Co too low in energy beside many of their compounds, so one that has been made can seem unstable, most of all where that element is among its competing phases.", "In our tests r²SCAN made most magnetic metals' net moments too large, a few by over half. A weak moment can be several times too large, and even a large one may not be real."], "caution": "Some of these results are doubtful; see the notes after them.", "values": {"magnetic_order": "ferromagnetic", "kind_of_order_is_decided_in_this_method": true, "net_moment_μB_per_formula_unit": 3.16, "magnetisation_T": 0.65, "site_moments_μB": {"Co": 2.35, "Pd": 0.32}, "spin_polarisation_at_fermi_level_percent": -73, "list_of_orders_from_another_structure_or_filling": [{"order": "parallel spins", "energy_meV_per_magnetic_atom": 0}, {"order": "spins opposed in 2/3 of the Co–Co pairs at 3.84 Å, 2/3 at 5.41 Å and none at 6.64 Å", "energy_meV_per_magnetic_atom": 6.3}, {"order": "spins opposed in 1/3 of the Co–Co pairs at 3.84 Å, 2/3 at 5.41 Å and 2/3 at 6.64 Å", "energy_meV_per_magnetic_atom": 15.6}, {"order": "spins opposed in half of the Co–Co pairs at 3.84 Å, 2/3 at 5.41 Å and half at 6.64 Å", "energy_meV_per_magnetic_atom": 23}, {"order": "spins opposed in all of the Co–Co pairs at 3.84 Å, none at 5.41 Å and all at 6.64 Å", "energy_meV_per_magnetic_atom": 97}]}, "measured": ["Measured on Pd3Co (phase not stated): ordered moment 2 μB (for Co, neutron diffraction).", "Measured on CoPd3 (phase not stated): ordered moment 0.48 μB (for Pd, neutron diffraction).", "Measured on Pd3Co (phase not stated): ordered moment 0.45 μB (for Pd, neutron diffraction).", "Measured on CoPd3 (alloy, Fm-3m): ordered moment 0.45 μB (for Pd, neutron diffuse scattering).", "Measured on CoPd3 (phase not stated): saturation moment per atom 0.84 μB.", "Measured on CoPd3 (alloy, Fm-3m): saturation moment per atom 0.85 μB (magnetic induction).", "Measured on Pd3Co (phase not stated): saturation moment per atom 0.85 μB (extrapolated to 0 K and infinite field, magnetic induction)."], "structure": {"cell": {"a": 5.449, "c": 4.433}, "sites": [["Co", "2c", "1/3", "2/3", 0.25], ["Pd", "6h", 0.8307, 0.6614, 0.25]], "relaxed_in": "r²SCAN", "starting_structure": "a calculated one from the Materials Project"}, "ground_state": {"method": "r²SCAN", "program": "dft", "energy_above_hull_meV_per_atom": 47}, "notes_on_the_results": {"notes": ["By their coarse meshes of k-points, the list's energies can be several meV off.", "The runs in the list of orders had another structure, spin state or filling of the orbitals than the ground state, so their energies don't measure the coupling of its spins.", "The polarisation is averaged over about 0.1 eV, and is negative since it favours the minority spin.", "Another structure of this formula, one from Alexandria in space group P4/mmm, lies 42 meV per atom below the crystal.", "This is the lowest state found from nine collinear starts. The list's distances and energies, per Co, are from rougher runs with fewer k-points, on the structure to which parallel spins first relaxed. With the two compared states relaxed and with the full k-points, the best other state lies 30 meV per Co higher. The list leaves out further states, from +26 up.", "Parallel spins gain 38 meV per Co by a distortion that changes the crystal's symmetry, to which an opposed order led, and the comparison allows for that.", "A distortion to a lower symmetry strains the crystal by up to 0.8% and shifts atoms by up to 0.03 Å, which is averaged out in the structure that is given."]}}